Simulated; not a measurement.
{"step": "Hf(cyclo[C(CH2)CHCHCHCH])(CH3O)(MeCp)(CH3)* → Hf(CH3O)(MeCp)(CH3)* + cyclo[C(CH2)CHCHCHCH]*", "abbreviations": {"MeCp": "methylcyclopentadienyl, C6H7"}, "face": "HfSi(210)", "about": "Part of a network of reactions for the thermal atomic layer deposition of HfSi on itself. The slab was cut from the crystal at rev-vdW-DF2's lattice (a = 6.878, b = 3.778, c = 5.234 Å), and is 6.0 Å thick, with its lowest 42% of atoms held and Si outermost. In rev-vdW-DF2 it had the lowest surface energy of 39 endings of 9 low-index faces that aren't polar, each in its smallest cell, at chemical potentials midway between those of the film's equilibria with its two neighbouring solids. In rev-vdW-DF2's tests of this slab with Cl, CO and an adatom, a finer k-mesh than the energies' moved an energy of adsorption by up to 0.004 eV (0.2%), a wider cell (where the site was the same) by 0.009 eV (0.5%), and more held layers by 0.07 eV (4.1%), where the percentages are of those energies' mean size.", "method": "Plane-wave PAW DFT in our DFT code. rev-vdW-DF2 made the structures and vibrations, from starts that learned potentials proposed, and r²SCAN+rVV10, optB88-vdW and RPBE are single points on those structures. optB88-vdW is close kin to rev-vdW-DF2, so their agreement shows little, and RPBE has no dispersion, so it binds large fragments too weakly. A star marks what is adsorbed. Each fragment is alone in its cell on a clean face, where a film that grows is crowded and rough. Energies are electronic, with no zero-point energy unless they say so. The slab is Hf48Si48, with its lowest 40 atoms held, in a cell of 2.14 nm² by 25 Å, with a dipole correction. Its k-mesh is 2×2 shifted for structures and 2×2 shifted for energies, which are extrapolated from a Gaussian smearing of 0.2 eV. Each energy had a search for lower electronic states. rev-vdW-DF2's also tested for a magnet, and the other methods have spin only where it found one. Wavenumbers are with the slab held still, so by the reduced mass the stretch of a bond to one of its atoms is too low, by up to about half where that atom is much the lighter. Reactants and products are each at their lowest found, and apart, from runs that aren't among those timed here. Atoms count as bonded within 1.22 times the sum of their covalent radii plus 0.1 Å, and hollows of different stacking aren't told apart.", "search": "The learned potential PET-MAD began 32 scans, and refined the lowest, which it also tried at 24 other places. Another learned potential climbed from 32 copies of the lowest tops. A second search began from a low pose of Hf(cyclo[C(CH2)CHCHCHCH])(CH3O)(MeCp)(CH3)* that DFT had relaxed. DFT tried 5 of the lowest paths, and a lower one may exist. Moves between sites and conformers are taken to be faster than the step. One calculator jumped between all these structures, which is the likely cause of any warning on its trajectory's energy.", "known_errors": ["Against 15 barriers of small molecules on Ru, Rh, Ir and NiAl, derived from measurements (three are those of functionals that match molecular beams, one of them RPBE), the mean absolute error was 0.41 eV (46% of the mean size) in rev-vdW-DF2, 0.50 (55%) in r²SCAN+rVV10, 0.35 (39%) in optB88-vdW and 0.16 (18%) in RPBE. On average rev-vdW-DF2 put the 7 from the gas 0.56 eV (77%) too low, the 5 splittings on the surface 0.29 eV (31%) too low and the 3 recombinations 0.28 eV (22%) too high. In rev-vdW-DF2, 29 differences between them of over 0.2 eV (0.87 on average) were 58% off, and 86% had the right sign. So rev-vdW-DF2 missed our pass mark (0.2 eV and 25%, with differences under 50% off and 85% right in sign). RPBE met it. Trends between faces are barely tested. No measured case had a halogen, a precursor or a large ligand, or was on Mo or a silicide.", "In all 26 whole reactions that were checked against tabulated enthalpies (of metal halides, carbonyls and RuO₄), all four methods put the way from the gaseous precursor to the film too far uphill, by a mean 1.6 to 1.9 eV a molecule (47% to 57% of the mean size). Their spread doesn't show this error, and how it's shared among the steps is unknown.", "A random 162 steps were searched again on PET-MAD alone, about three times as hard and from another seed. In rev-vdW-DF2 its top was over 0.1 eV lower (about 14% of a typical barrier) in 24, and that much higher in 11. Only 10 of the lower ones were converged saddles that lead to the products, and those were at most 0.5 eV lower.", "As a test of the program alone, VASP made r²SCAN+rVV10 single points on the same structures for 1099 steps of smaller fragments without spin. Its barriers differed from our DFT code's by a mean 0.004 eV (0.6% of their mean size), and by at most 0.03."], "outcome": "The top is a saddle that was converged on DFT's forces, with a negative curvature along its mode. DFT relaxations from its two sides gave the structures before and after it. Those could stop at 0.05 eV/Å, so either may be a shelf and no true minimum.", "top_above_the_reactants_eV": {"rev-vdW-DF2": 0.45, "r²SCAN+rVV10": 0.52, "optB88-vdW": 0.53, "RPBE": 0.58, "range": "0.13 eV, 25% of their mean size (0.08 eV without RPBE)"}, "reaction_energy_eV": {"rev-vdW-DF2": -0.92, "r²SCAN+rVV10": -0.93, "optB88-vdW": -0.84, "RPBE": -1.02, "range": "0.18 eV, 19% of their mean size (0.09 eV without RPBE)", "signs": "agree"}, "rates": {"about": "By transition-state theory, at kT/h over the highest in free energy of the top and the two sides, with no tunnelling, diffusion or count of equivalent paths. Where two fragments meet, a constant is per site, and is to be multiplied by both coverages. The adsorbate's atoms vibrate harmonically on a rigid slab, with imaginary modes and those under 50 cm⁻¹ raised to that, which understates the entropy of what is loosely bound.", "°C": [200, 300, 400], "forward": {"rev-vdW-DF2_zero_point_change_to_the_top_eV": -0.01, "rev-vdW-DF2_prefactor_over_the_top_at_300_°C_per_s": "2.6e+12", "log10_rate_constant_per_s": {"rev-vdW-DF2": [7.8, 8.6, 9.2], "r²SCAN+rVV10": [7.0, 7.9, 8.6], "optB88-vdW": [6.8, 7.8, 8.5], "RPBE": [6.4, 7.4, 8.2], "range": [1.4, 1.2, 1.0], "range_without_RPBE": [1.0, 0.8, 0.7]}}, "backward": {"rev-vdW-DF2_zero_point_change_to_the_top_eV": 0.01, "rev-vdW-DF2_prefactor_over_the_top_at_300_°C_per_s": "7.1e+11", "log10_rate_constant_per_s": {"rev-vdW-DF2": [-2.8, -0.2, 1.6], "r²SCAN+rVV10": [-3.6, -0.9, 1.0], "optB88-vdW": [-2.8, -0.3, 1.6], "RPBE": [-5.2, -2.2, -0.1], "range": [2.4, 2.0, 1.7], "range_without_RPBE": [0.8, 0.7, 0.6]}}}, "in_rev-vdW-DF2": {"apart": {"Hf(cyclo[C(CH2)CHCHCHCH])(CH3O)(MeCp)(CH3)*": "Hf to 3 Hf and 2 Si; C to 1 Hf (×6); H to 1 Hf; O to 1 Hf", "Hf(CH3O)(MeCp)(CH3)*": "Hf to 3 Hf and 2 Si; H to 1 Hf; O to 1 Hf", "cyclo[C(CH2)CHCHCHCH]*": "C to 1 Si; C to 1 Hf (×5)"}, "along_the_path": {"before": {"eV_against_the_top_on_the_structures_mesh": -0.45, "parting_Hf1–C2_Å": 2.36, "bonded": "Hf to 3 Hf and 2 Si; C to 1 Hf (×6); H to 1 Hf; O to 1 Hf"}, "top": {"eV_against_the_top_on_the_structures_mesh": 0.0, "parting_Hf1–C2_Å": 2.55, "bonded": "Hf to 3 Hf and 2 Si; C to 1 Si; C to 1 Hf (×6); H to 1 Hf; O to 1 Hf"}, "after": {"eV_against_the_top_on_the_structures_mesh": -0.51, "parting_Hf1–C2_Å": 3.83, "bonded": "Hf to 3 Hf and 1 Si; C to 1 Hf and 1 Si; H to 1 Hf (×2); C to 1 Hf (×6); O to 1 Hf"}}, "at_the_top": {"bonds_to_the_slab_Å": {"Hf1–Si(s)": [2.77, 3.07], "Hf1–Hf(s)": [3.17, 3.26, 3.42], "C2–Si(s)": [2.27], "C5–Hf(s)": [2.55], "C6–Hf(s)": [2.51], "C8–Hf(s)": [2.49], "C10–Hf(s)": [2.5], "C12–Hf(s)": [2.52], "C14–Hf(s)": [2.34], "H15–Hf(s)": [2.22], "O35–Hf(s)": [2.12]}, "own_bonds_Å": {"Hf1–C2": 2.55, "C2–C5": 1.49, "C5–C6": 1.42, "C6–C8": 1.42, "C8–C10": 1.42, "C5–C12": 1.43, "C10–C12": 1.42, "Hf1–C14": 2.5, "Hf1–C22": 2.62, "C18–C22": 1.5, "Hf1–C23": 2.56, "C22–C23": 1.42, "Hf1–C25": 2.5, "C23–C25": 1.42, "Hf1–C27": 2.53, "C25–C27": 1.42, "Hf1–C29": 2.57, "C22–C29": 1.42, "C27–C29": 1.42, "Hf1–O35": 2.22, "C31–O35": 1.43}, "bader_charge_e": -1.13, "bader_charges_e": {"Hf1": 1.77, "C2": -0.48, "C5": -0.12, "C6": -0.16, "C8": -0.16, "C10": -0.15, "C12": -0.17, "C14": -0.58, "C18": 0.04, "C22": -0.11, "C23": -0.14, "C25": -0.21, "C27": -0.12, "C29": -0.17, "C31": 0.48, "O35": -1.22}, "work_function_eV": {"clean": 4.4, "with_it": 3.75}, "d_band_centre_of_the_bonded_atoms_when_clean_eV": 1.39, "largest_move_of_a_slab_atom_Å": 0.55, "wavenumbers_cm-1": "154i 64 67 75 80 91 95 108 126 128 145 151 166 171 211 239 248 252 261 266 287 289 300 320 333 337 347 364 410 419 494 587 589 592 598 611 629 662 670 767 779 791 795 821 829 840 850 862 887 918 928 965 996 1005 1011 1018 1022 1033 1042 1047 1057 1065 1124 1147 1213 1220 1221 1227 1235 1341 1346 1355 1364 1365 1380 1382 1393 1394 1405 1420 1435 1437 1443 1452 1455 1482 2683 2815 2896 2938 2962 2967 2971 2973 2983 3028 3032 3037 3115 3122 3124 3131 3135 3142 3149", "structure_Å": "Hf1 0.00 0.00 1.75; C2 -1.64 -1.90 2.24; H3 -2.43 -1.12 2.18; H4 -1.09 -1.77 3.20; C5 -2.33 -3.22 2.28; C6 -3.74 -3.40 2.23; H7 -4.47 -2.60 2.20; C8 -4.02 -4.79 2.30; H9 -5.01 -5.24 2.34; C10 -2.78 -5.48 2.38; H11 -2.64 -6.55 2.50; C12 -1.73 -4.51 2.35; H13 -0.67 -4.72 2.44; C14 1.58 -1.93 1.99; H15 1.68 -2.94 1.50; H16 0.91 -2.19 2.82; H17 2.56 -1.70 2.43; C18 1.40 -0.89 5.08; H19 0.48 -1.47 5.28; H20 1.74 -0.47 6.04; H21 2.18 -1.58 4.73; C22 1.15 0.22 4.10; C23 2.05 0.72 3.12; H24 3.02 0.30 2.87; C25 1.48 1.87 2.52; H26 1.96 2.52 1.79; C27 0.23 2.11 3.14; H28 -0.45 2.92 2.89; C29 0.01 1.07 4.09; H30 -0.85 0.96 4.74; C31 -2.81 1.41 2.82; H32 -2.85 0.57 3.53; H33 -3.83 1.56 2.42; H34 -2.50 2.32 3.35; O35 -1.92 1.11 1.74; Si(s) -0.70 -0.29 -0.91; Hf(s) 1.22 1.62 -0.80; Hf(s) 1.69 -1.69 -0.34; Hf(s) -2.04 1.89 -0.23; Si(s) -0.95 -2.43 0.14; Hf(s) -2.89 -4.44 0.11"}}, "notes": ["Whatever has over nine atoms other than H is in a wider cell than the rest. Each energy is taken against its own cell's clean slab."], "doubts": ["Some of these results are doubtful; see the notes after them."], "notes_on_the_results": {"doubts": ["Hf(cyclo[C(CH2)CHCHCHCH])(CH3O)(MeCp)(CH3)* has a ring that lies on the slab, and holds its Hf by only one carbon, so it's well on the way to splitting."]}, "run_times": ["a search for a fragment's poses with the learned potential PET-MAD (131 atoms): 2,527 s on 16 vCPUs (Intel Xeon).", "a search for a step's saddles with the learned potential PET-MAD, 2 runs (131 atoms): 2,228 to 3,408 s each on 16 vCPUs (AMD EPYC).", "rev-vdW-DF2 search for a saddle and its ends in our DFT code, with the learned potential PET-MAD choosing the steps, 3 runs (131 atoms): 646 to 12,463 s each on 16 vCPUs (AMD EPYC, Intel Xeon).", "rev-vdW-DF2 relaxation of a slab in our DFT code (96 atoms): 89 s on 16 vCPUs (AMD EPYC).", "rev-vdW-DF2 single point on a slab in our DFT code, with a search for lower electronic states, 3 runs (96 to 131 atoms): 130 to 369 s each on 16 vCPUs (AMD EPYC, Intel Xeon).", "r²SCAN+rVV10 single point on a slab in our DFT code, with a search for lower electronic states, 2 runs (96 to 131 atoms): 327 to 984 s each on 16 vCPUs (Intel Xeon).", "optB88-vdW single point on a slab in our DFT code, with a search for lower electronic states, 2 runs (96 to 131 atoms): 83 to 138 s each on 16 vCPUs (AMD EPYC, Intel Xeon).", "RPBE single point on a slab in our DFT code, with a search for lower electronic states, 2 runs (96 to 131 atoms): 66 to 93 s each on 16 vCPUs (AMD EPYC, Intel Xeon).", "searches for saddles and their ends with a learned potential, and not DFT (131 atoms): 13 s on one shared H100.", "rev-vdW-DF2 force constants of an adsorbate by finite differences in our DFT code, 6 runs (131 atoms): 1,753 to 6,512 s each on 16 vCPUs (AMD EPYC, Intel Xeon)."]}